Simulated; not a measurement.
{"formula": "Si3N4", "space_group": "Fd-3m", "property": "point defect", "of": {"defect": "B on Si's site", "site": ["Si", "8a", 0.125, 0.125, 0.125]}, "method": {"name": "r²SCAN supercell at one k-point, searched from several starting structures in PBEsol, corrected for its size, and set against HSE06's band edges", "program": "VASP 6.6.1, with our DFT code for the band edges and the permittivity, and pydefect 0.10.1 for the correction", "known_error": "Twenty-four acceptors' levels were 0.26 eV from measured ones on average, and mostly too deep, and localised holes were up to 0.8 eV too deep; formation energies were 0.5 eV off for Schottky and Frenkel pairs, nearly all in halides, and a like calculation of neutral oxygen vacancies was 0.8 eV off."}, "notes": ["N₂ is taken as no richer than at 1000 K and 1 bar, and all else is at 0 K.", "The remaining notes are on the crystal's structure and ground state.", "The gap in r²SCAN is typically 20 to 30% too narrow, by our tests."], "caution": "Some of these results are doubtful; see the notes after them.", "structure": {"origin_choice": 2, "cell": {"a": 7.73}, "sites": [["Si", "8a", 0.125, 0.125, 0.125], ["Si", "16d", 0.5, 0.5, 0.5], ["N", "32e", 0.2574, 0.2574, 0.2574]], "relaxed_in": "r²SCAN", "starting_structure": "a calculated one from the Open Quantum Materials Database"}, "values": {"host_band_gap_eV": 4.75, "stable_charges": [1, 0, -1], "transition_levels": [{"charges": "+1/0", "above_valence_band_eV": null, "below_conduction_band_eV": null}, {"charges": "0/-1", "above_valence_band_eV": 0.68, "below_conduction_band_eV": 4.07, "kind": "hole localised at the defect"}], "formation_energy_with_fermi_level_at_valence_band_top_eV": {"+1": 4.31, "0": 4.55, "-1": 5.23}, "formation_energy_with_fermi_level_in_mid_gap_eV": 2.86, "growth_for_these_energies": {"favours_the_defect": "most", "chemical_potentials_from_elements_at_0_K_eV": {"B": -1.73, "Si": -1.24}, "in_equilibrium_with": ["N₂ gas at 1000 K and 1 bar", "solid BN from the Materials Project"]}, "unpaired_electrons": {"+1": 0, "0": 1, "-1": 0}}, "ground_state": {"method": "r²SCAN", "program": "our DFT code", "energy_above_hull_meV_per_atom": 161, "magnetic_order": "none"}, "notes_on_the_results": {"notes": ["Charges from +3 to −1 were calculated, in a supercell of 84 atoms whose images lie 9.5 Å apart. There, at one mean-value k-point, away from Γ, VASP relaxed 16 defect structures with PBEsol, and then, with r²SCAN, the best at each charge that the defect held. A relaxation stops, often at its first step in the second functional, once it is predicted to gain under 4 meV more in the first or 8 meV in the second, and that gain is counted. One that runs out of steps may have up to 50 meV left. The size correction (after Kumagai and Oba) uses a static permittivity of 12.0. Of two sites it is on the one that is lowest at a charge of −1, by 1.61 eV in PBEsol. Its other charges were started only there, and on another site its levels may differ.", "Aligned by the mean electrostatic potential, HSE06's valence-band top lies 0.69 eV below r²SCAN's, and its conduction-band bottom 0.05 eV above r²SCAN's, whose gap is 4.02 eV with the supercell's settings. Unless it is said below, a deep level stays put while those edges move, so its depth changes by that edge's shift.", "The level (+1/0) isn't settled, since if the localised hole comes out too deep, it comes out too near the valence band. The crossing (+1/−1) doesn't depend on that, and lies 0.46 eV above the valence-band top. At the level (0/−1) the hole is localised on a single N (one with 1 B and 3 Si neighbours). Its energy is taken from the orbital that it empties, in the distorted cell with that orbital filled, since r²SCAN would spread it out, and moves with the valence-band top from r²SCAN to HSE06. In our tests holes that spread this far over their neighbours came out 0.2 to 0.3 eV too deep in a cell of the usual size.", "At a charge of −1, it has 4 N at 1.70 Å, where Si had 4 N at 1.77 Å. At a charge of +1, it has 4 N at 1.62 to 1.71 Å, where Si had 4 N at 1.77 Å, and two N have formed a bond of 1.64 Å. At a charge of 0 the defect has the localised hole. 47% of its orbital is on one N, with 6% on another N nearby. The first N's bond to B, of 1.70 Å, hardly changes, and its 3 bonds to Si, of 1.88 Å, lengthen by between 0.04 and 0.25 Å.", "The following capture's numbers are only for information, and aren't settled, since the carrier is loosely trapped, and in GaN such a one's emission came out 0.8 eV too low. At a charge of 0 the defect can capture an electron from the conduction-band bottom, which frees 4.07 eV. The atoms then move, by 1.1 amu^½ Å in mass-weighted distance, and give 0.89 eV to phonons, so the emission peaks at 3.18 eV. Of that relaxation, 0.26 eV is the correction for the cell's size, mostly for the ions' polarisation beyond it. The motion and its forces are only those within the cell. By the forces that set off that motion, the phonons' mean energy is 84 meV, and so the Huang–Rhys factor is 11. That makes the band 0.64 eV wide at half its height in the cold, and 0.67 eV at 300 K. The two states' parabolas cross 2.8 eV up, which is the classical barrier to capture without light. Any error in HSE06's gap passes into these energies.", "These numbers aren't settled, and are only for information. Counted from the valence-band top, the runs put the level (+1/0) at 0.25 eV.", "The charge 0 is stable by only 0.22 eV, which is within this method's error, so it may not be stable at all. This B has no valence electron left to give once the defect's charge is −1, so at +1 the further holes are on the host's atoms. Only the nearest neighbours are listed, so longer bonds may be left out. HSE06 often makes so wide a gap too narrow, by a few tenths of an eV or, in the widest, by over 2 eV, so levels may lie further from one edge or both than is given, and one just inside the true gap may be missed. The edges' error also passes into the formation energies of charged states, and of those with a shallow or localised carrier.", "The remaining notes are on the crystal's structure and ground state.", "The crystal lies 161 meV per atom above another structure of this formula, a measured one (COD 2102550) in space group P6_3/m."]}, "run_times": {"this_property": ["Our DFT code, r²SCAN single point (14 atoms, 5×5×5 k-mesh): 6 s on 4 vCPUs (AMD EPYC).", "Our DFT code, HSE06 single point with band energies (14 atoms, 4×4×4 k-mesh, bands at 1 k-point): 15 s on 16 vCPUs (AMD EPYC).", "Our DFT code, r²SCAN single point with band energies (14 atoms, 6×6×6 k-mesh, bands at 4 k-points): 5 s on 4 vCPUs (AMD EPYC).", "Our DFT code, r²SCAN DFPT Γ-point phonons, permittivity and Born charges with their ground state (14 atoms, 5×5×5 k-mesh, further k-points of its own for the field's response): 12 s on 16 vCPUs (AMD EPYC).", "pydefect, finite-size charge corrections, 20 runs: 2 to 3 s each on 4 vCPUs (AMD EPYC), summing to 45 s.", "Its runs, timed or not, include those on the perfect crystal, and any on an element, but not those behind its hull of competing phases."]}}